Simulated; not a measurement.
{"series": "Guests put into the same voids of amorphous Ru₈₀P₂₀, in which only the guest changes", "guest": "Si", "host": "amorphous Ru₈₀P₂₀", "what": "One extra Si atom, put in turn into each cell's roomiest void and the roomiest that lies 4.5 Å or more from that, and the lowest way that was found out of the place in which it comes to rest. That can be the site of a host atom, which it has pushed away. These are single hops, often uphill or with neighbours moving too, and not a path across the film.", "method": "Plane-wave PAW DFT in our DFT code, in neutral cells at the host's own lattice, with a Gaussian smearing of 0.1 eV and no vibrational terms. r²SCAN relaxed the atoms to about 0.025 eV/Å, and ran climbing-image elastic bands to 0.06, at the one k-point (¼, ¼, ¼) and without the program's default test that a top has only one unstable direction. Its energies are single points with a search for lower electronic states, on a shifted 2×2×2 mesh, with a smooth cutoff centred on 510 eV, and are extrapolated to no smearing. PBEsol and RPBE have the same structures, scaled to the host's volume in that functional, with no relaxation or search of their own, so a very low barrier can come out negative. They start from r²SCAN's state, or for a foreign guest from V to Ni afresh, with a moment on it.", "search": "The learned potential PET-MAD-S 1.6 let the guest fall, up to six times, to any lower state that it found within 2 Å or behind a barrier under 0.3 eV. It then pulled it in up to 16 directions until it rested in a well 2 Å or more away, and relaxed up to six of those paths. r²SCAN ran up to four of the lowest. From r²SCAN's start, another learned potential then made bands to up to 32 points around the guest, and r²SCAN ran up to three of the lowest. Where r²SCAN met a lower start, both searches proposed again from there, for up to six rounds in all. r²SCAN's lowest band from the last start that moves the guest 1.8 Å or more is given, with any that ends in a well preferred. In 1 of the voids a like guest's result pointed to a much lower path or site, so its path, or its whole structure with this guest in its place, was tried too, with more rounds from any lower start. ", "definitions": "The solution energy is the cell's with the guest, less the host's and that of an atom of the guest's element. Where the host relaxed to a lower state once the guest was taken out, that state is the reference (host_settled_by_eV). The barrier is the path's top over its start, and the top over the element is the sum of those two. Any settling of the glass along the path counts in its top and end. An element's reference is its crystal, relaxed in each functional: diamond-type Si. A rate is (kT/h) exp(−barrier/kT), with that prefactor assumed, for a guest that is already at the start. It ignores the hop back, and so is no rate of diffusion. Neighbours lie within 0.45 Å of the sum of the two covalent radii. Charges and volumes are Bader's, and are null where the program warned of unstable basins at or beside the guest, and for Be, whose charges proved erratic. Moments are Hirshfeld's, and in a host that is otherwise no magnet a small one on the cell alone may be an artefact. atoms_near lists those within 3.6 Å of the guest, by their x, y and z from it in Å. band is at the one k-point, and gives each image's distance of the guest from its start in Å, and its energy in eV. Of the other bands, an unfinished one was usually stopped as too high, so its top is no saddle, and one to no well ends under 0.05 eV below its top. band's_warnings are the program's own codes. estimated_change_at_a_relaxed_volume_eV comes from the pressures and the bulk modulus, and isn't included in any value.", "lab_check": "This missed its check. In 16 scored cases in Pd–Cu–Si and Fe–Ni–B glasses, the main method's mean barrier was on average 58% from the measured activation energy of diffusion (as tabulated by Faupel et al., Rev. Mod. Phys., 2003), and too low in all, where our mark was 25%. So these single hops' barriers and rates shouldn't be taken for those of long-range diffusion. Changes between guests in one glass were off by a mean of 0.84 eV, or 95% of their measured size, and 29 of the 45 over 0.3 eV had the right sign. No solution energy was checked.", "known_errors": "Sites differ, so in nitrides and carbides a case's mean solution energy has a standard error of about 0.24 eV (34% of its typical size), and its mean barrier one of 0.23 eV (18%). In other hosts those are 0.16 eV (26%) and 0.18 eV (16%). A missed path leaves a barrier too high, and a missed site leaves a solution energy too high and usually its barrier too low. A settling of the glass that no run exposed counts as binding, and leaves a solution energy too low. The later rounds of the search lowered the first round's top by over 0.1 eV in 161 of 791 voids. In 5% of hops the motion across the top is chiefly the host's, so the barrier of the guest's own step may differ. In 15 cases, a search twice as hard from another seed moved 90 solution energies by a mean of 0.24 eV (31% of their mean size): 22 down and 14 up by over 0.1 eV, and at worst by 2.0. It moved 88 barriers by a mean of 0.29 eV (22% of their mean size): 22 down and 24 up by over 0.1 eV, and at worst by 2.5. It moved those 15 cases' mean barriers by a mean of 0.16 eV (12% of their mean size). Going from the one k-point to the mesh moved 1309 barriers of voids and vacancies by a mean of 0.05 eV (5% of their mean size), and a 3×3×3 mesh then moved 16 voids' barriers by a mean of 0.02 eV (1% of their mean size). VASP's r²SCAN, on the same structures, differed from 23 barriers by a mean of 0.005 eV (0.5% of their mean size). The test of a top's order left 13 voids' barriers unchanged, 12 of them in metallic glasses. Three more, in trial cells of nitrides, gave no comparison, as the repeat found a lower start. No larger cell was tried.", "the_host": {"cells": "3 periodic cells with no surface, chosen from four or five for a low energy and no strong Bragg peak, though so small a cell can be partly ordered or demixed. Learned potentials quenched them from the melt (NEP89, under 1 GPa, at about 2 and 40 K/ps). The learned PET-MAD-S 1.6 annealed each briefly and kept whichever of 500 or more local disturbances, swaps of unlike atoms among them, lowered it, and r²SCAN relaxed it to about zero stress. Such a glass can still settle further, and a deposited film can be more porous, less pure or crystalline.", "atoms_in_a_cell": {"P": 20, "Ru": 80}, "in_r²SCAN_without_spin": {"density_g_cm3": 10.66, "one_cell's_rough_bulk_modulus_GPa": 290, "states_at_the_Fermi_level_per_eV_and_atom": 0.82, "mean_Bader_charges_e": {"P": -0.18, "Ru": 0.04}}}, "over_the_voids": {"solution_energy_eV": {"count": 6, "mean": {"r²SCAN": -0.77, "PBEsol": -0.95, "RPBE": -0.75}, "r²SCAN's_range": [-1.34, -0.07], "r²SCAN's_standard_error": 0.17, "methods'_agreement_beyond_0.05_eV": {"on_each_member's_sign": {"agree": 6, "disagree": 0}, "on_each_pair's_order": {"agree": 12, "disagree": 2, "too_close_to_tell": 1}}}, "barrier_eV": {"count": 6, "mean": {"r²SCAN": 1.03, "PBEsol": 1.06, "RPBE": 0.95}, "r²SCAN's_range": [0.44, 1.45], "r²SCAN's_standard_error": 0.19, "methods'_agreement_beyond_0.05_eV": {"on_each_member's_sign": {"agree": 6, "disagree": 0}, "on_each_pair's_order": {"agree": 11, "disagree": 0, "too_close_to_tell": 4}}}, "top_over_the_element_eV": {"count": 6, "mean": {"r²SCAN": 0.26, "PBEsol": 0.11, "RPBE": 0.19}, "r²SCAN's_range": [-0.24, 0.63], "r²SCAN's_standard_error": 0.15, "methods'_agreement_beyond_0.05_eV": {"on_each_member's_sign": {"agree": 5, "disagree": 0, "too_close_to_tell": 1}, "on_each_pair's_order": {"agree": 12, "disagree": 0, "too_close_to_tell": 3}}}}, "voids": [{"cell": 1, "doubts": ["Some of these results are doubtful; see the notes after them."], "solution_energy_eV": {"r²SCAN": -0.93, "PBEsol": -1.02, "RPBE": -0.85}, "barrier_eV": {"r²SCAN": 1.42, "PBEsol": 1.41, "RPBE": 1.32}, "top_over_the_element_eV": {"r²SCAN": 0.5, "PBEsol": 0.38, "RPBE": 0.47}, "end_over_start_eV": {"r²SCAN": 1.42, "PBEsol": 1.37, "RPBE": 1.25}, "log10_of_the_hop's_rate_per_s": {"100 °C": {"r²SCAN": -6.3, "PBEsol": -6.1, "RPBE": -4.9, "spread": 1.4}, "400 °C": {"r²SCAN": 2.5, "PBEsol": 2.6, "RPBE": 3.3, "spread": 0.8}}, "in_r²SCAN": {"start's_distance_from_the_void_Å": 0.5, "at_the_start": {"neighbours": {"P": {"count": 1, "shortest_Å": 2.54, "mean_Å": 2.54}, "Ru": {"count": 8, "shortest_Å": 2.37, "mean_Å": 2.48}}, "charge_e": 0.94, "volume_Å³": 9.1, "moment_μB": 0.0, "atoms_near": "Ru -0.95 -1.51 -1.55; Ru -0.52 -1.09 2.04; Ru -1.72 1.26 1.07; Ru 0.35 2.25 -0.74; Ru 1.38 -2.00 -0.16; Ru 1.44 -0.02 -2.03; P -0.64 0.80 -2.33; Ru 0.79 1.32 2.03; Ru 2.80 0.30 0.15; Ru -3.20 -0.50 -0.29; P 2.35 -0.36 2.30; P -0.09 -3.21 1.03"}, "host_atoms_displaced_over_1_Å_at_the_start": {}, "rise_in_the_cell's_pressure_on_insertion_GPa": 2.72, "estimated_change_at_a_relaxed_volume_eV": {"solution_energy": -0.11, "barrier": -0.05}, "at_the_top": {"neighbours": {"Ru": {"count": 7, "shortest_Å": 2.21, "mean_Å": 2.4}}, "charge_e": 1.41, "volume_Å³": 7.6, "moment_μB": 0.0, "atoms_near": "Ru 0.23 -0.34 -2.17; Ru 1.05 -0.18 1.95; Ru -2.10 0.79 -0.62; Ru -0.31 2.21 0.67; Ru -1.07 -2.02 0.72; Ru 2.43 -0.67 -0.56; P 0.36 2.02 -1.68; P 1.35 -2.23 0.69; Ru -1.82 0.34 2.01; Ru -2.19 -1.47 -2.00; Ru 0.03 -2.94 -1.56; P -0.05 1.65 3.09"}, "moving_most_across_the_top": "the guest", "at_the_end": {"neighbours": {"P": {"count": 1, "shortest_Å": 2.62, "mean_Å": 2.62}, "Ru": {"count": 7, "shortest_Å": 2.26, "mean_Å": 2.41}}, "charge_e": 1.31, "volume_Å³": 7.9, "moment_μB": 0.0}, "jump_Å": 2.16, "neighbours_left_behind": 5, "other_atoms_that_moved_over_1_Å": [], "band": [[0.0, 0.0], [0.1, 0.17], [0.1, 0.44], [0.5, 0.87], [1.1, 1.38], [1.4, 1.44], [1.7, 1.5], [2.1, 1.32], [2.2, 1.38]], "band's_warnings": ["neb_end_point"], "other_bands'_tops_eV": ["1.50", "1.65", "1.66 (unfinished)", "1.73 (unfinished)", "1.90 (unfinished)", "2.12 (unfinished)"], "moved_with_spin": false, "rise_in_the_cell's_pressure_from_start_to_top_GPa": 0.52}, "notes_on_the_results": {"doubts": ["The end lies under 0.05 eV below the top, on the band or in the single points, so the guest may fall straight back."]}}, {"cell": 1, "solution_energy_eV": {"r²SCAN": -0.68, "PBEsol": -0.94, "RPBE": -0.68}, "barrier_eV": {"r²SCAN": 0.44, "PBEsol": 0.5, "RPBE": 0.39}, "top_over_the_element_eV": {"r²SCAN": -0.24, "PBEsol": -0.44, "RPBE": -0.29}, "end_over_start_eV": {"r²SCAN": 0.23, "PBEsol": 0.48, "RPBE": 0.27}, "log10_of_the_hop's_rate_per_s": {"100 °C": {"r²SCAN": 6.9, "PBEsol": 6.2, "RPBE": 7.6, "spread": 1.4}, "400 °C": {"r²SCAN": 9.8, "PBEsol": 9.4, "RPBE": 10.2, "spread": 0.8}}, "in_r²SCAN": {"start's_distance_from_the_void_Å": 0.8, "at_the_start": {"neighbours": {"P": {"count": 2, "shortest_Å": 2.49, "mean_Å": 2.54}, "Ru": {"count": 9, "shortest_Å": 2.34, "mean_Å": 2.59}}, "charge_e": 0.94, "volume_Å³": 9.3, "moment_μB": 0.0, "atoms_near": "Ru -0.33 2.14 -0.90; Ru 1.73 -1.16 -1.15; Ru -1.73 -1.66 -0.48; Ru -0.52 -0.12 -2.42; Ru -0.63 -1.19 2.08; P 0.29 -2.45 0.35; Ru -1.20 1.59 1.64; P 1.18 1.92 1.29; Ru -2.63 0.75 -0.80; Ru 2.07 -1.18 1.61; Ru 2.35 1.54 -0.65; P -2.97 -0.34 1.27"}, "host_atoms_displaced_over_1_Å_at_the_start": {"Ru": 1}, "rise_in_the_cell's_pressure_on_insertion_GPa": 2.33, "estimated_change_at_a_relaxed_volume_eV": {"solution_energy": -0.08, "barrier": -0.06}, "at_the_top": {"neighbours": {"Ru": {"count": 7, "shortest_Å": 2.25, "mean_Å": 2.49}}, "charge_e": 1.29, "volume_Å³": 8.6, "moment_μB": 0.0, "atoms_near": "Ru 1.64 1.39 -0.67; Ru 0.34 1.09 1.99; Ru -2.08 0.16 -1.01; Ru -0.85 -2.11 -0.49; Ru 0.35 -0.45 -2.40; P -2.13 -1.06 1.20; Ru 0.40 -1.74 2.12; Ru -2.08 1.97 0.79; P 1.33 -2.71 0.29; Ru 2.63 -1.14 -1.01; Ru -0.98 2.36 -1.90; P 2.69 1.43 1.34; Ru 0.03 3.42 0.68"}, "moving_most_across_the_top": "the guest", "at_the_end": {"neighbours": {"Ru": {"count": 8, "shortest_Å": 2.27, "mean_Å": 2.46}}, "charge_e": 1.12, "volume_Å³": 8.3, "moment_μB": 0.0}, "jump_Å": 2.55, "neighbours_left_behind": 7, "other_atoms_that_moved_over_1_Å": ["Ru 1.1"], "band": [[0.0, 0.0], [0.1, 0.1], [0.4, 0.4], [0.7, 0.4], [1.2, 0.52], [1.7, 0.37], [1.9, 0.36], [2.0, 0.16], [2.3, 0.3], [2.5, 0.33], [2.5, 0.24]], "band's_warnings": ["neb_end_point"], "other_bands'_tops_eV": ["1.00", "1.00 (unfinished)", "1.32 (unfinished)", "1.48 (unfinished)", "1.67 (unfinished)"], "moved_with_spin": false, "rise_in_the_cell's_pressure_from_start_to_top_GPa": 0.78}}, {"cell": 2, "solution_energy_eV": {"r²SCAN": -0.07, "PBEsol": -0.41, "RPBE": -0.18}, "barrier_eV": {"r²SCAN": 0.7, "PBEsol": 0.88, "RPBE": 0.68}, "top_over_the_element_eV": {"r²SCAN": 0.63, "PBEsol": 0.47, "RPBE": 0.5}, "end_over_start_eV": {"r²SCAN": 0.02, "PBEsol": 0.22, "RPBE": 0.1}, "log10_of_the_hop's_rate_per_s": {"100 °C": {"r²SCAN": 3.5, "PBEsol": 1.0, "RPBE": 3.7, "spread": 2.7}, "400 °C": {"r²SCAN": 7.9, "PBEsol": 6.5, "RPBE": 8.1, "spread": 1.6}}, "in_r²SCAN": {"start's_distance_from_the_void_Å": 0.8, "at_the_start": {"neighbours": {"P": {"count": 1, "shortest_Å": 2.45, "mean_Å": 2.45}, "Ru": {"count": 8, "shortest_Å": 2.27, "mean_Å": 2.54}}, "charge_e": 1.13, "volume_Å³": 8.5, "moment_μB": 0.0, "atoms_near": "Ru 1.81 -1.31 -0.40; Ru -1.74 0.54 -1.47; Ru -1.81 -0.29 1.48; Ru 1.03 -0.15 2.18; P 0.62 1.16 -2.06; Ru 2.05 1.49 -0.11; Ru -0.17 -2.29 1.09; P 0.83 2.11 1.70; Ru 0.18 -1.07 -2.66; P -2.30 1.74 0.49; Ru -0.44 2.91 -0.19; P -0.17 -2.80 -1.23; Ru -2.41 -2.05 -0.47; P 3.11 -0.22 1.26"}, "host_atoms_displaced_over_1_Å_at_the_start": {}, "rise_in_the_cell's_pressure_on_insertion_GPa": 1.98, "estimated_change_at_a_relaxed_volume_eV": {"solution_energy": -0.06, "barrier": -0.08}, "at_the_top": {"neighbours": {"P": {"count": 1, "shortest_Å": 2.54, "mean_Å": 2.54}, "Ru": {"count": 7, "shortest_Å": 2.21, "mean_Å": 2.47}}, "charge_e": 1.19, "volume_Å³": 8.8, "moment_μB": 0.0, "atoms_near": "Ru -2.00 -0.56 0.77; Ru 0.90 0.78 -1.88; Ru 0.46 -0.73 2.15; Ru 2.32 0.38 0.60; Ru -1.08 2.19 -0.45; P 0.93 -2.15 -1.00; Ru -1.70 -0.12 -2.04; Ru -1.01 1.33 2.50; Ru -1.26 -2.53 -1.13; P 1.19 2.78 -0.79; Ru 2.18 -2.41 0.82; Ru 2.89 -1.04 -1.46"}, "moving_most_across_the_top": "the guest", "at_the_end": {"neighbours": {"P": {"count": 1, "shortest_Å": 2.36, "mean_Å": 2.36}, "Ru": {"count": 8, "shortest_Å": 2.28, "mean_Å": 2.54}}, "charge_e": 1.17, "volume_Å³": 8.8, "moment_μB": 0.0}, "jump_Å": 2.65, "neighbours_left_behind": 6, "other_atoms_that_moved_over_1_Å": ["P 1.9"], "band": [[0.0, 0.0], [0.3, 0.17], [0.6, 0.31], [0.9, 0.27], [1.3, 0.33], [1.6, 0.52], [1.9, 0.68], [2.2, 0.6], [2.4, 0.44], [2.6, 0.14], [2.6, 0.07]], "other_bands'_tops_eV": ["0.92", "0.92 (unfinished)", "1.00 (unfinished)"], "moved_with_spin": false, "rise_in_the_cell's_pressure_from_start_to_top_GPa": 1.04}}, {"cell": 2, "took_the_site_of_a_host_atom": "P", "solution_energy_eV": {"r²SCAN": -0.83, "PBEsol": -0.73, "RPBE": -0.79}, "barrier_eV": {"r²SCAN": 1.45, "PBEsol": 1.16, "RPBE": 1.26}, "top_over_the_element_eV": {"r²SCAN": 0.62, "PBEsol": 0.43, "RPBE": 0.47}, "end_over_start_eV": {"r²SCAN": 1.29, "PBEsol": 1.01, "RPBE": 1.11}, "log10_of_the_hop's_rate_per_s": {"100 °C": {"r²SCAN": -6.7, "PBEsol": -2.8, "RPBE": -4.1, "spread": 3.9}, "400 °C": {"r²SCAN": 2.3, "PBEsol": 4.5, "RPBE": 3.7, "spread": 2.2}}, "in_r²SCAN": {"start's_distance_from_the_void_Å": 2.0, "at_the_start": {"neighbours": {"Ru": {"count": 10, "shortest_Å": 2.33, "mean_Å": 2.61}}, "charge_e": 0.74, "volume_Å³": 10.1, "moment_μB": 0.0, "atoms_near": "Ru -1.49 0.61 -1.69; Ru 1.99 1.09 0.86; Ru -2.06 -1.14 0.67; Ru 2.09 -1.12 -0.66; Ru 1.06 -1.32 1.83; Ru -0.22 2.55 -0.17; Ru -0.42 -1.98 -1.57; Ru 1.70 1.35 -1.80; Ru -1.19 0.53 2.65; P 0.34 2.09 2.07; Ru -2.57 1.46 0.51; P -1.04 -1.80 2.69; Ru 0.50 0.06 -3.48"}, "host_atoms_displaced_over_1_Å_at_the_start": {"P": 1, "Ru": 1}, "rise_in_the_cell's_pressure_on_insertion_GPa": 3.66, "estimated_change_at_a_relaxed_volume_eV": {"solution_energy": -0.19, "barrier": 0.05}, "at_the_top": {"neighbours": {"P": {"count": 1, "shortest_Å": 2.57, "mean_Å": 2.57}, "Ru": {"count": 6, "shortest_Å": 2.32, "mean_Å": 2.41}}, "charge_e": 0.93, "volume_Å³": 9.9, "moment_μB": 0.0, "atoms_near": "Ru -2.24 0.48 0.38; Ru 1.32 -1.93 -0.02; Ru -0.47 1.90 -1.31; Ru 2.13 0.54 -1.03; Ru 1.31 0.09 2.05; P -1.04 -0.30 2.33; Ru -1.22 -0.63 -2.22; P 1.08 -0.50 -2.74; Ru -0.89 -2.52 1.75; Ru 1.77 2.62 0.50; Ru -1.13 1.95 2.48; P -1.53 -2.71 -1.40"}, "moving_most_across_the_top": "the guest", "at_the_end": {"neighbours": {"P": {"count": 1, "shortest_Å": 2.56, "mean_Å": 2.56}, "Ru": {"count": 7, "shortest_Å": 2.31, "mean_Å": 2.5}}, "charge_e": 0.93, "volume_Å³": 9.7, "moment_μB": 0.0}, "jump_Å": 1.8, "neighbours_left_behind": 5, "other_atoms_that_moved_over_1_Å": ["Ru 1.3", "P 1.2"], "band": [[0.0, 0.0], [0.1, 0.12], [0.2, 0.35], [0.4, 0.64], [0.6, 0.77], [0.8, 0.85], [0.9, 0.9], [1.0, 1.01], [1.3, 1.16], [1.5, 1.39], [1.8, 1.28]], "other_bands'_tops_eV": ["1.94", "2.50", "2.47 (unfinished)", "3.18 (unfinished)", "3.27 (unfinished)"], "moved_with_spin": false, "rise_in_the_cell's_pressure_from_start_to_top_GPa": -0.55}}, {"cell": 3, "doubts": ["Some of these results are doubtful; see the notes after them."], "solution_energy_eV": {"r²SCAN": -0.75, "PBEsol": -1.01, "RPBE": -0.76}, "barrier_eV": {"r²SCAN": 0.7, "PBEsol": 0.73, "RPBE": 0.65}, "top_over_the_element_eV": {"r²SCAN": -0.04, "PBEsol": -0.29, "RPBE": -0.11}, "end_over_start_eV": {"r²SCAN": 0.52, "PBEsol": 0.74, "RPBE": 0.58}, "log10_of_the_hop's_rate_per_s": {"100 °C": {"r²SCAN": 3.4, "PBEsol": 3.1, "RPBE": 4.2, "spread": 1.1}, "400 °C": {"r²SCAN": 7.9, "PBEsol": 7.7, "RPBE": 8.3, "spread": 0.6}}, "host_settled_by_eV": {"r²SCAN": 0.19}, "in_r²SCAN": {"start's_distance_from_the_void_Å": 0.3, "at_the_start": {"neighbours": {"P": {"count": 1, "shortest_Å": 2.49, "mean_Å": 2.49}, "Ru": {"count": 9, "shortest_Å": 2.34, "mean_Å": 2.51}}, "charge_e": 0.93, "volume_Å³": 8.7, "moment_μB": 0.0, "atoms_near": "Ru 0.50 -2.14 -0.79; Ru -1.01 1.32 -1.69; Ru 0.68 -1.43 1.85; P -0.94 2.27 0.40; Ru 2.46 -0.40 -0.01; Ru -1.84 -0.28 1.71; Ru 1.37 2.09 -0.50; Ru 0.39 1.45 2.06; Ru -2.16 -1.10 -0.83; Ru 1.34 0.05 -2.40; P -1.24 -2.49 0.83; P -0.99 -0.77 -2.80; Ru -3.10 1.35 0.27; P 2.70 1.28 1.61"}, "host_atoms_displaced_over_1_Å_at_the_start": {"P": 2, "Ru": 1}, "rise_in_the_cell's_pressure_on_insertion_GPa": 1.69, "estimated_change_at_a_relaxed_volume_eV": {"solution_energy": -0.02, "barrier": 0.0}, "at_the_top": {"neighbours": {"P": {"count": 1, "shortest_Å": 2.47, "mean_Å": 2.47}, "Ru": {"count": 7, "shortest_Å": 2.36, "mean_Å": 2.44}}, "charge_e": 0.91, "volume_Å³": 9.3, "moment_μB": 0.0, "atoms_near": "Ru 2.23 -0.52 -0.57; Ru 0.30 -2.05 1.16; Ru -2.08 -0.53 1.09; Ru -0.28 1.76 1.63; Ru 0.08 -1.95 -1.50; P -1.16 2.15 -0.40; Ru 1.24 2.10 -0.66; Ru -0.96 0.81 -2.21; P 2.59 1.10 1.09; P -1.67 -2.61 0.07; Ru -0.40 -0.31 3.17; Ru 1.30 -0.20 -3.07; Ru -2.74 -1.25 -1.54; Ru -3.28 1.21 -0.27"}, "moving_most_across_the_top": "Ru, 2.4 Å from the guest", "at_the_end": {"neighbours": {"P": {"count": 1, "shortest_Å": 2.5, "mean_Å": 2.5}, "Ru": {"count": 7, "shortest_Å": 2.3, "mean_Å": 2.56}}, "charge_e": 1.16, "volume_Å³": 9.5, "moment_μB": 0.0}, "jump_Å": 2.65, "neighbours_left_behind": 7, "other_atoms_that_moved_over_1_Å": ["Ru 1.2", "P 1.1", "Ru 1.1"], "band": [[0.0, 0.0], [0.2, 0.26], [0.5, 0.31], [0.6, 0.64], [0.5, 0.14], [0.9, 0.17], [1.3, 0.38], [1.8, 0.5], [2.6, 0.43], [2.6, 0.43], [2.6, 0.36]], "band's_warnings": ["neb_end_point"], "other_bands'_tops_eV": ["1.23 (unfinished)", "1.60 (unfinished)", "1.72 (unfinished)"], "proposed_paths_that_gave_no_band": 1, "moved_with_spin": false, "rise_in_the_cell's_pressure_from_start_to_top_GPa": 0.06}, "notes_on_the_results": {"doubts": ["The motion across the top is chiefly that of other atoms, so the barrier of the hopping atom's own step may differ."]}}, {"cell": 3, "solution_energy_eV": {"r²SCAN": -1.34, "PBEsol": -1.58, "RPBE": -1.27}, "barrier_eV": {"r²SCAN": 1.44, "PBEsol": 1.71, "RPBE": 1.4}, "top_over_the_element_eV": {"r²SCAN": 0.1, "PBEsol": 0.13, "RPBE": 0.13}, "end_over_start_eV": {"r²SCAN": 0.26, "PBEsol": 0.44, "RPBE": 0.28}, "log10_of_the_hop's_rate_per_s": {"100 °C": {"r²SCAN": -6.5, "PBEsol": -10.2, "RPBE": -6.1, "spread": 4.1}, "400 °C": {"r²SCAN": 2.4, "PBEsol": 0.3, "RPBE": 2.6, "spread": 2.3}}, "host_settled_by_eV": {"r²SCAN": 0.13}, "in_r²SCAN": {"start's_distance_from_the_void_Å": 0.6, "at_the_start": {"neighbours": {"Ru": {"count": 8, "shortest_Å": 2.38, "mean_Å": 2.53}}, "charge_e": 0.85, "volume_Å³": 9.8, "moment_μB": 0.0, "atoms_near": "Ru -2.00 -1.27 -0.22; Ru 0.71 1.17 1.95; Ru 0.06 0.75 -2.32; Ru 2.38 -0.29 0.62; Ru -0.59 2.51 0.07; P -2.44 1.00 0.10; Ru 0.49 -2.55 0.55; Ru 1.48 -1.49 -1.63; Ru -1.16 -0.98 2.19; P 2.24 0.94 -1.38; P -0.74 -2.26 -1.76"}, "host_atoms_displaced_over_1_Å_at_the_start": {"P": 2, "Ru": 2}, "rise_in_the_cell's_pressure_on_insertion_GPa": 1.7, "estimated_change_at_a_relaxed_volume_eV": {"solution_energy": -0.03, "barrier": -0.06}, "at_the_top": {"neighbours": {"P": {"count": 1, "shortest_Å": 2.34, "mean_Å": 2.34}, "Ru": {"count": 5, "shortest_Å": 2.25, "mean_Å": 2.34}}, "charge_e": 1.32, "volume_Å³": 8.8, "moment_μB": 0.0, "atoms_near": "Ru -0.70 1.97 -0.85; Ru -0.33 -2.00 0.99; Ru 1.60 0.22 -1.67; P 0.10 0.01 2.34; Ru -0.88 -1.28 -1.82; Ru 0.99 1.91 1.22; Ru 2.38 -1.98 -0.19; Ru -2.73 -1.41 0.48; Ru -2.78 1.37 0.71; P 0.46 -3.15 -0.76; P 1.39 2.42 -1.85; Ru -3.15 0.04 -1.46"}, "moving_most_across_the_top": "the guest", "at_the_end": {"neighbours": {"Ru": {"count": 8, "shortest_Å": 2.28, "mean_Å": 2.48}}, "charge_e": 1.11, "volume_Å³": 8.5, "moment_μB": 0.0}, "jump_Å": 3.27, "neighbours_left_behind": 6, "other_atoms_that_moved_over_1_Å": ["P 1.3"], "band": [[0.0, 0.0], [0.1, 0.09], [0.2, 1.02], [0.4, 1.25], [0.9, 1.43], [1.5, 1.27], [2.0, 1.44], [2.7, 1.04], [2.9, 0.83], [3.2, 0.36], [3.3, 0.36]], "band's_warnings": ["neb_end_point"], "other_bands'_tops_eV": ["1.51", "1.79 (unfinished)", "1.96 (unfinished)", "1.97 (unfinished)", "2.06 (unfinished)"], "moved_with_spin": false, "rise_in_the_cell's_pressure_from_start_to_top_GPa": 1.1}}], "run_times": ["a search for paths on the learned potential PET-MAD-S 1.6 (101 atoms): 2,711 s on 16 vCPUs (Intel Xeon).", "r²SCAN relaxations and elastic bands in our DFT code, for a guest in a void, 20 runs (101 atoms): 20 to 171 s each on one H100.", "searches for saddles and their ends with a learned potential, and not DFT, 10 runs (101 atoms): 116 to 214 s each on one shared H100.", "a search for paths on the learned potential PET-MAD-S 1.6, 3 runs (101 atoms): 1,644 to 2,527 s each on 4 vCPUs (AMD EPYC).", "searches for lower electronic states, and single points in r²SCAN, PBEsol and RPBE, in our DFT code, 9 runs (100 to 101 atoms): 32 to 91 s each on one H100.", "r²SCAN relaxation of an element's crystal in our DFT code (2 atoms): 6 s on 8 vCPUs (AMD EPYC).", "PBEsol relaxation of an element's crystal in our DFT code (2 atoms): 5 s on 8 vCPUs (AMD EPYC).", "RPBE relaxation of an element's crystal in our DFT code (2 atoms): 6 s on 8 vCPUs (AMD EPYC).", "searches for lower electronic states, and single points in r²SCAN, PBEsol and RPBE, in our DFT code, 2 runs (100 atoms): 35 to 36 s each on one H200."]}